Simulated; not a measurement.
{"formula": "BaAgBiTe3", "space_group": "P2_1/m", "property": "spin–orbit splittings at the band edges", "method": {"name": "r²SCAN with spin–orbit coupling", "program": "dft", "known_error": "In our tests on 11 semiconductors with no atom heavier than tellurium, r²SCAN's split-off energies were typically 5% under the measured ones (in Carrier and Wei, arXiv:cond-mat/0403409), while its gaps are usually too narrow, and its spin splittings have had only one test against measurement (Sakano et al., arXiv:1205.3005)."}, "notes": ["The bands, and so the gap, were made self-consistent with spin–orbit coupling, with no atom moved.", "The crystal has an inversion, which with time reversal keeps every level twofold, so no band's spins are split.", "Coordinates of k are in the reciprocal axes of the conventional cell.", "The remaining notes are on the crystal's structure and ground state.", "The ground state's two gaps alone don't show whether spin–orbit coupling has inverted the bands.", "r²SCAN+rVV10 puts Cu's and Ag's filled d levels too high, so such a compound's gap is typically 0.6 to 1.1 eV too narrow, and can close.", "With spin–orbit coupling a gap in r²SCAN+rVV10 is usually too narrow, unless the bands are inverted, so it needn't be nearer the real one than the gap without."], "caution": "Some of these results are doubtful; see the notes after them.", "values": {"r²SCAN_gap_without_the_coupling_eV": 0.99, "r²SCAN_gap_with_the_coupling_eV": 0.31, "valence_top_at": "Γ", "conduction_bottom_at": "zone-boundary point k = (0.5, 0, −0.5)", "valence_spin_splitting_meV": 0, "valence_spin_splitting_coefficient_α_eV_Å": 0, "conduction_spin_splitting_meV": 0, "conduction_spin_splitting_coefficient_α_eV_Å": 0}, "structure": {"cell": {"a": 9.26, "b": 4.551, "c": 10.009, "beta": 103.71}, "sites": [["Ag", "2e", 0.073, 0.25, 0.0804], ["Ba", "2e", 0.1878, 0.25, 0.7546], ["Bi", "2e", 0.6715, 0.25, 0.6504], ["Te", "2e", 0.1045, 0.25, 0.3783], ["Te", "2e", 0.559, 0.25, 0.3337], ["Te", "2e", 0.7554, 0.25, 0.9745]], "relaxed_in": "r²SCAN+rVV10", "starting_structure": "a calculated one from the Alexandria database"}, "ground_state": {"method": "r²SCAN+rVV10", "program": "dft", "energy_above_hull_meV_per_atom": 4, "magnetic_order": "none"}, "notes_on_the_results": {"notes": ["In so narrow a gap the coupling may have inverted the bands, which this calculation doesn't check.", "Without the coupling, neither edge is a threefold level that lies clear of the other bands, so no split-off energy is given."]}, "run_times": {"this_property": ["r²SCAN single point, 2 runs (12 atoms): 13 s (30 k-points) and 23 s (100 k-points) on 4 vCPUs (AMD EPYC).", "r²SCAN single point with band energies (12 atoms, 30 k-points, bands at 69 k-points): 17 s on 16 vCPUs (AMD EPYC).", "r²SCAN single point with band energies, 3 runs (12 atoms, 30 k-points): from 16 s (bands at 11 k-points) to 16 s (bands at 10 k-points) on 4 vCPUs (AMD EPYC), summing to 48 s.", "r²SCAN+SOC single point with band energies (12 atoms, 30 k-points, with a search for the band edges over many further k-points): 24 s on 16 vCPUs (AMD EPYC).", "Together these used 17 vCPU-minutes."]}}